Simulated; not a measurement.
{"formula": "Ti3Pt4Si4", "space_group": "Immm", "property": "relaxed structure and formation energy", "method": {"name": "r²SCAN", "program": "our DFT code", "known_error": "On alloys and other crystals with few anions or none in our tests, it missed measured formation enthalpies by 0.05 eV per atom and volumes by 1.5% on average. Its competing phases and elements may have used any of our builds. Put on one zero, their energies agreed within 0.13 meV per atom in nine of ten, but about one magnetic run in fifty ended in another state."}, "notes": ["A learned potential took the relaxation's first steps, and DFT finished it. No distortion of lower symmetry was looked for, except any that an order of spins or orbitals brings, so the crystal may be unstable against one.", "The values with spin–orbit coupling rest on a further run, with no atom moved and the spins started along c. All the others leave it out. In our tests on six compounds, our DFT code and VASP differed by 0.01 eV per atom on average in the coupling's effect on the formation energy.", "The hull is built from a list of measured and predicted phases of these elements, in the same method. Most of those were relaxed by a learned potential and then loosely by DFT, which in a few left the potential's cell as it was.", "In our tests the cohesive energies of 22 transition metals missed by 0.4 eV per atom on average, and a compound carries its elements' errors in proportion.", "The states at the Fermi level are averaged over about 0.1 eV.", "A label such as Ti1 counts that element's sites, in the structure's order.", "The formation energy is relative to ω-Ti (lower in r²SCAN than its usual form), fcc Pt and diamond Si.", "Our list of phases has no other structure of this formula, so none was compared.", "r²SCAN can give a metal moments that are too large, or that the real one lacks, and can choose the wrong order."], "values": {"formation_energy_eV_per_atom": -0.901, "energy_above_hull_meV_per_atom": 99, "cohesive_energy_eV_per_atom": 5.94, "band_gap_eV": 0.0, "states_at_fermi_level_per_eV_per_atom": 0.49, "unenhanced_sommerfeld_coefficient_mJ_per_K2_per_mol_of_atoms": 1.15, "density_g_per_cm3": 10.3, "volume_Å3_per_atom": 15.19, "magnetic_order": "antiferromagnetic", "kind_of_order_is_decided_in_this_method": true, "net_moment_μB_per_formula_unit": 0.0, "formation_energy_with_spin_orbit_eV_per_atom": -0.889, "band_gap_with_spin_orbit_eV": 0.0, "states_at_fermi_level_with_spin_orbit_per_eV_per_atom": 0.49, "dimensions_of_bonding": 3, "is_polar": false, "nearest_neighbours_Å": {"Pt–Si": 2.31, "Ti–Si": 2.7}, "neighbours": {"Ti1": "6 Si (2 at 2.76 and 4 at 2.92 Å) and 8 Pt at 3.23 Å", "Ti2": "6 Si (4 at 2.70 and 2 at 2.89 Å), 6 Pt (4 at 2.88 and 2 at 3.07 Å) and 1 Ti at 2.88 Å", "Pt": "4 Si (1 at 2.31, 1 at 2.45 and 2 at 2.46 Å), 3 Pt (1 at 2.80 and 2 at 2.85 Å) and 5 Ti (2 at 2.88, 1 at 3.07 and 2 at 3.23 Å)", "Si1": "2 Pt at 2.31 Å, 1 Si at 2.42 Å and 6 Ti (4 at 2.70 and 2 at 2.92 Å)", "Si2": "6 Pt (2 at 2.45 and 4 at 2.46 Å) and 3 Ti (1 at 2.76 and 2 at 2.89 Å)"}, "lowest_mixture_of_other_formulas": [{"formula": "TiPtSi", "space_group": "Pnma", "share_of_atoms": 0.818, "formation_energy_eV_per_atom": -1.069, "structure_is_from": "the Materials Project"}, {"formula": "PtSi", "space_group": "Pnma", "share_of_atoms": 0.182, "formation_energy_eV_per_atom": -0.69, "structure_is_from": "the Materials Project"}], "energy_above_that_mixture_meV_per_atom": 99}, "structure": {"cell": {"a": 3.88, "b": 6.793, "c": 12.68}, "sites": [["Ti", "2a", 0, 0, 0], ["Ti", "4j", 0.5, 0, 0.3864], ["Pt", "8l", 0, 0.2942, 0.3291], ["Si", "4h", 0, 0.1779, 0.5], ["Si", "4i", 0, 0, 0.218]], "relaxed_in": "r²SCAN", "before_relaxation": {"source": "a guess, made by putting other elements into a known structure and scaling its cell", "space_group": "Immm", "cell": {"a": 3.93, "b": 6.659, "c": 12.856}, "sites": [["Ti", "2a", 0, 0, 0], ["Ti", "4j", 0.5, 0, 0.3775], ["Pt", "8l", 0, 0.3001, 0.3233], ["Si", "4h", 0, 0.1932, 0.5], ["Si", "4i", 0, 0, 0.215]]}}, "run_times": {"relaxation_and_ground_state": ["The learned potential PET-MAD, first guess at the structure, which DFT may not use (11 atoms): 11 s on 4 vCPUs (AMD EPYC).", "Our DFT code, r²SCAN single point, 4 runs (11 atoms): from 7 s (192 k-points, light settings) to 19 s (240 k-points, spin-polarised, light settings) on 4 vCPUs (AMD EPYC), summing to 56 s.", "Our DFT code, r²SCAN single point, 7 runs (spin-polarised): from 9 s (11 atoms, 288 k-points, light settings) to 45 s (22 atoms, 280 k-points) on 16 vCPUs (AMD EPYC), summing to 2.4 min.", "Our DFT code, r²SCAN relaxation, 2 runs (spin-polarised): 17 s (11 atoms, 240 k-points, 6 steps) and 21 s (22 atoms, 120 k-points, 4 steps) on 16 vCPUs (AMD EPYC).", "Our DFT code, r²SCAN single point with band energies (22 atoms, 280 k-points, bands at 218 k-points, spin-polarised): 68 s on 16 vCPUs (Intel Xeon).", "Our DFT code, r²SCAN single point with density of states (22 atoms, 60 k-points, 480-point k-mesh for the density of states, spin-polarised): 31 s on 16 vCPUs (AMD EPYC).", "Our DFT code, r²SCAN+SOC single point with density of states (22 atoms, 60 k-points, 480-point k-mesh for the density of states): 2.2 min on 16 vCPUs (AMD EPYC).", "Together these used 1.9 vCPU-hours."]}}